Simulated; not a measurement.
{"series": "Loss of Et from TaEtₙ as a radical, in the gas", "what_changes": "the number of ligands, n", "about": "These values are gathered from the members' own records, and the series may have further members that aren't given here. A pair of members is compared in the methods that have both. The methods disagree on it if two put it in opposite orders, each by more than any stated margin, and it's otherwise too close to tell if one is within that margin. Signs are counted likewise. A percentage is null where the mean size is within the margin. Agreement between methods doesn't show that they're right.", "quantities": [{"quantity": "the reaction's enthalpy at 298 K, in kJ/mol", "methods_and_checks": ["Single points, in Gaussian bases, on PBE0-D3(BJ) structures, with shared vibrational and spin–orbit terms. CCSD(T) is in a triple-zeta basis, with MP2's correction to quadruple zeta. A member may never have been made. The check that follows covers only the members that are marked as within it. On 30 measured transition metals' bond enthalpies (nearly all to F, Cl or methyl, and none of them to Zr or Hf), ωB97M-V is off by a mean of 18 kJ/mol (4.8%), and passes the marks that were set beforehand."], "members": [{"member": "TaEt5", "note": "It's within the check.", "ωB97M-V": 222.2, "PBE0-D3(BJ)": 211.1, "r²SCAN-D4": 206.0, "ωB97M(2)": 238.8, "CCSD(T)": 233.9}, {"member": "TaEt4", "note": "It's within the check. The methods disagree on the spin of TaEt3: the triplet is lower in PBE0-D3(BJ) and r²SCAN-D4. Every value is for the singlet.", "ωB97M-V": 281.1, "PBE0-D3(BJ)": 277.9, "r²SCAN-D4": 262.9, "ωB97M(2)": 272.3, "CCSD(T)": 265.8}, {"member": "TaEt3", "note": "It's within the check. The methods disagree on the spin of TaEt3: the triplet is lower in PBE0-D3(BJ) and r²SCAN-D4. Every value is for the singlet.", "ωB97M-V": 265.4, "PBE0-D3(BJ)": 271.9, "r²SCAN-D4": 258.4, "ωB97M(2)": 279.2, "CCSD(T)": 273.6}, {"member": "TaEt2", "note": "It's within the check.", "ωB97M-V": 299.9, "PBE0-D3(BJ)": 301.7, "r²SCAN-D4": 296.4, "ωB97M(2)": 318.7, "CCSD(T)": 304.1}, {"member": "TaEt", "note": "It's within the check. Ta has a degenerate ground state, whose spin–orbit lowering (about 47 kJ/mol to first order) is treated only roughly, and may be missed in part or wholly. Every method shares that error.", "ωB97M-V": 185.3, "PBE0-D3(BJ)": 195.6, "r²SCAN-D4": 201.7, "ωB97M(2)": 199.2, "CCSD(T)": 190.6}], "agreement": {"margin": 4.0, "all methods": {"on_each_member's_sign": {"agree": 5, "disagree": 0}, "on_each_pair's_order": {"agree": 9, "disagree": 1}}, "PBE0-D3(BJ) against ωB97M-V": {"on_each_member's_sign": {"agree": 5, "disagree": 0}, "on_each_pair's_order": {"agree": 10, "disagree": 0}, "mean_difference": 0.86, "mean_absolute_difference_as_percent_of_the_mean_size": 2.6, "mean_absolute_difference_in_changes_between_members_as_percent_of_their_mean_size": 18.2}, "r²SCAN-D4 against ωB97M-V": {"on_each_member's_sign": {"agree": 5, "disagree": 0}, "on_each_pair's_order": {"agree": 10, "disagree": 0}, "mean_difference": -5.7, "mean_absolute_difference_as_percent_of_the_mean_size": 4.9, "mean_absolute_difference_in_changes_between_members_as_percent_of_their_mean_size": 28.4}, "ωB97M(2) against ωB97M-V": {"on_each_member's_sign": {"agree": 5, "disagree": 0}, "on_each_pair's_order": {"agree": 9, "disagree": 1}, "mean_difference": 10.9, "mean_absolute_difference_as_percent_of_the_mean_size": 5.7, "mean_absolute_difference_in_changes_between_members_as_percent_of_their_mean_size": 20.1}, "CCSD(T) against ωB97M-V": {"on_each_member's_sign": {"agree": 5, "disagree": 0}, "on_each_pair's_order": {"agree": 9, "disagree": 1}, "mean_difference": 2.82, "mean_absolute_difference_as_percent_of_the_mean_size": 3.6, "mean_absolute_difference_in_changes_between_members_as_percent_of_their_mean_size": 20.1}}}, {"quantity": "the length of the bond that breaks, in Å", "methods_and_checks": ["Relaxed in PBE0-D3(BJ), in the DFT code. On 33 measured gas-phase bond lengths, PBE0-D3(BJ) is off by a mean of 0.009 Å (0.5%), and passes the marks that were set beforehand."], "members": [{"member": "TaEt5", "PBE0-D3(BJ)": 2.182}, {"member": "TaEt4", "PBE0-D3(BJ)": 2.138}, {"member": "TaEt3", "PBE0-D3(BJ)": 2.05}, {"member": "TaEt2", "PBE0-D3(BJ)": 2.02}, {"member": "TaEt", "PBE0-D3(BJ)": 2.042}]}]}